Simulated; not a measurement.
{"step": "MoH2Cp2* + H* → MoH2(Cp)* + CpH*", "covered_by": "H*, 18 in the cell, or 10.8 a nm²", "abbreviations": {"CpH": "cyclopentadiene, C5H6", "Cp": "cyclopentadienyl, C5H5"}, "face": "Mo(321)", "about": "Part of a network of reactions for the thermal atomic layer deposition of Mo on itself. The slab was cut from the crystal at rev-vdW-DF2's lattice (a = 3.149 Å), and is 8.2 Å thick, with its lowest 45% of atoms held. It has narrow (110) terraces, between close-packed steps. In rev-vdW-DF2's tests of this slab with Cl, CO and an adatom, a finer k-mesh than the energies' moved an energy of adsorption by up to 0.02 eV (0.9%), a wider cell (where the site was the same) by 0.010 eV (0.5%), and more held layers by 0.007 eV (0.4%), where the percentages are of those energies' mean size.", "method": "Plane-wave PAW DFT in our DFT code. rev-vdW-DF2 made the structures and vibrations, from starts that learned potentials proposed, and r²SCAN+rVV10, optB88-vdW and RPBE are single points on those structures. optB88-vdW is close kin to rev-vdW-DF2, so their agreement shows little. RPBE has no dispersion, so it binds large fragments too weakly, to the slab and to each other. A star marks what is adsorbed. Energies are electronic, with no zero-point energy unless they say so. PET-MAD ran with D3 dispersion. The slab is Mo99, with its lowest 45 atoms held, in a cell of 1.67 nm² by 25 Å, with a dipole correction. Its k-mesh is 2×2 shifted for structures and 2×2 shifted for energies, which are extrapolated from a Gaussian smearing of 0.2 eV. Each energy had a search for lower electronic states. rev-vdW-DF2's also tested for a magnet, and the other methods have spin only where it found one. In a bond or a structure the slab's atoms are marked (s) and the layer's (l), and z is from the slab's highest atom under the layer alone. Atoms count as bonded within 1.22 times the sum of their covalent radii plus 0.1 Å, and hollows of different stacking aren't told apart. Wavenumbers are with the slab held still, so by the reduced mass the stretch of a bond to one of its atoms is too low, by up to about half where that atom is much the lighter. The layer is held still too, so the stretch of a heavy atom's bond to one of its light atoms can be several times too low. The layer's copies are spectators, and whatever the equation names is added to them. Every structure has that same count, which stay whole on the slab but are arranged anew, and its energy is taken against the layer alone, as its own search arranged it, which needn't be the lowest way. What is added can squeeze the spectators into the rest of a small cell, which can cost more than on a wide face at this coverage. Only a metal atom that is added, bare or in a complex, may bond to spectators, and not if one of its ligands is their like. Any other bond to one counts as another species, and so as another step. Whether such a layer would form, or last at a process's temperature, isn't tested here. Each reactant and product is at its lowest found, in a cell of its own with the whole layer. But MoH2Cp2* was sought by landing the free molecule, so a lower form may lie behind a barrier. A path may pass through such a form, and the values still count from the given one.", "the_layer_alone_in_rev-vdW-DF2": {"copies_by_their_bonds": {"H to 2 Mo": 9, "H to 3 Mo": 9}}, "search": "The learned potential PET-MAD began 64 scans, tried tops in 32 further arrangements of the spectators, and refined the lowest. DFT tried 2 of its lowest paths, and a lower one may exist. Moves between sites, of the spectators too, are taken to be faster than the step.", "known_errors": ["Against 15 barriers of small molecules on Ru, Rh, Ir and NiAl, derived from measurements (three are those of functionals that match molecular beams, one of them RPBE), the mean absolute error was 0.41 eV (46% of the mean size) in rev-vdW-DF2, 0.50 (55%) in r²SCAN+rVV10, 0.35 (39%) in optB88-vdW and 0.16 (18%) in RPBE. On average rev-vdW-DF2 put the 7 from the gas 0.56 eV (77%) too low, the 5 splittings on the surface 0.29 eV (31%) too low and the 3 recombinations 0.28 eV (22%) too high. In rev-vdW-DF2, 29 differences between them of over 0.2 eV (0.87 on average) were 58% off, and 86% had the right sign. So rev-vdW-DF2 missed our pass mark (0.2 eV and 25%, with differences under 50% off and 85% right in sign). RPBE met it. Trends between faces are barely tested. No measured case had a halogen, a precursor or a large ligand, or was on Mo or a silicide.", "In all 26 whole reactions that were checked against tabulated enthalpies (of metal halides, carbonyls and RuO₄), all four methods put the way from the gaseous precursor to the film too far uphill, by a mean 1.6 to 1.9 eV a molecule (47% to 57% of the mean size). Their spread doesn't show this error, and how it's shared among the steps is unknown.", "That check is of clean faces. Among spectators only two values were checked, water's binding among O on Ru and CO's barrier to burning among O on Rh (with 0.44 of a layer, against the measured 0.5), and the mean absolute error was 0.18 eV (20% of the mean size) in rev-vdW-DF2, 0.33 (37%) in r²SCAN+rVV10, 0.18 (21%) in optB88-vdW and 0.27 (30%) in RPBE. These are too few for a pass.", "A lower arrangement may exist. A fragment that is no step's reactant has seldom had such a start.", "Of 161 random states and tops on covered faces, a search twice as long from another seed found one lower by over 0.1 eV for 29 (18%), by 1.12 eV at most, and only a higher one for 25. It found one for 1 of the 2 that had none.", "In 14 random cases with no spin in the narrower cells, VASP's r²SCAN+rVV10 gave the saddles' heights over their two ends within 0.008 eV of this program's on average (1.0% of their mean size), and 0.04 eV at worst."], "outcome": "On the lowest proposed path DFT couldn't converge this step's saddle, so the barrier is only an estimate, which may be too high or too low. The top is no stationary point: DFT relaxed it with its reacting coordinates held where PET-MAD's path was highest, and with springs on any other bond within the adsorbate that was about to part. ", "in_rev-vdW-DF2": {"apart": {"MoH2Cp2*": "Mo to 6 Mo; C to 1 Mo (×2); C to 2 Mo (×2); C to 3 Mo; H to 1 Mo (×2)", "H*": "H to 2 Mo"}, "at_the_top": {"bonds_to_the_slab_Å": {"Mo1–Mo(s)": [2.59, 2.8, 2.84, 3.04, 3.15, 3.3], "C2–Mo(s)": [2.38], "C10–Mo(s)": [2.46, 2.55], "H11–Mo(s)": [2.04], "H22–Mo(s)": [1.96, 1.97], "H23–Mo(s)": [1.92], "H24–Mo(s)": [1.85]}, "own_bonds_Å": {"C2–C4": 1.43, "C4–C6": 1.39, "C6–C8": 1.4, "C2–C10": 1.52, "C8–C10": 1.45, "C10–H11": 1.15, "Mo1–C12": 2.35, "Mo1–C14": 2.37, "C12–C14": 1.43, "Mo1–C16": 2.37, "C14–C16": 1.42, "Mo1–C18": 2.35, "C16–C18": 1.43, "Mo1–C20": 2.33, "C12–C20": 1.42, "C18–C20": 1.43, "Mo1–H22": 1.95, "Mo1–H23": 1.8}, "bader_charge_e": -0.97, "bader_charges_e": {"Mo1": 0.71, "C2": -0.17, "C4": -0.03, "C6": -0.03, "C8": -0.04, "C10": -0.32, "C12": -0.12, "C14": -0.13, "C16": -0.13, "C18": -0.16, "C20": -0.12}, "work_function_eV": {"the_layer_alone": 5.09, "with_it": 4.09}, "to_the_nearest_spectators_Å": ["H23–H(l) 2.10", "H17–H(l) 2.22", "H11–H(l) 2.29"]}}, "notes": ["Some of the clean face's values are from a cell of another width.", "The clean face's top is no saddle."], "doubts": ["Some of these results are doubtful; see the notes after them."], "notes_on_the_results": {"doubts": ["MoH2Cp2* has a ring that lies on the surface, and holds its Mo by only one carbon, so it's well on the way to splitting.", "MoH2Cp2* on the clean face has a ring that lies on the slab, and holds its Mo by only one carbon, so it's well on the way to splitting.", "On PET-MAD 18 of 112 starts of MoH2Cp2* on the clean face broke up, so it may split as it lands. Its state is only the lowest that stayed whole."]}, "run_times": ["a search for a fragment's layers with the learned potential PET-MAD (139 atoms): 1,909 s on 16 vCPUs (AMD EPYC).", "anneals by molecular dynamics, and relaxations with a learned potential, and not DFT (117 atoms): 124 s on one shared H100.", "relaxations with a learned potential, and not DFT (117 atoms): 2 s on one shared H100.", "rev-vdW-DF2 relaxation of a slab in our DFT code, 4 runs (117 atoms): 101 to 269 s each on 16 vCPUs (AMD EPYC, Intel Xeon).", "rev-vdW-DF2 single point on a slab in our DFT code, with a search for lower electronic states, 4 runs (117 to 141 atoms): 66 to 962 s each on 16 vCPUs (AMD EPYC, Intel Xeon).", "a search for a fragment's poses with the learned potential PET-MAD (122 atoms): 1,407 s on 16 vCPUs (AMD EPYC).", "a search for a step's saddles with the learned potential PET-MAD, 2 runs (123 to 141 atoms): 4,810 to 9,212 s each on 16 vCPUs (Intel Xeon).", "a search for a fragment's poses among spectators with the learned potential PET-MAD (140 atoms): 1,611 s on 16 vCPUs (Intel Xeon).", "rev-vdW-DF2 search for a saddle and its ends in our DFT code, with the learned potential PET-MAD choosing the steps (141 atoms): 6,128 s on 16 vCPUs (AMD EPYC).", "r²SCAN+rVV10 single point on a slab in our DFT code, with a search for lower electronic states, 2 runs (117 to 141 atoms): 314 to 1,026 s each on 16 vCPUs (AMD EPYC, Intel Xeon).", "optB88-vdW single point on a slab in our DFT code, with a search for lower electronic states, 2 runs (117 to 141 atoms): 70 to 72 s each on 16 vCPUs (AMD EPYC).", "RPBE single point on a slab in our DFT code, with a search for lower electronic states, 2 runs (117 to 141 atoms): 71 to 104 s each on 16 vCPUs (AMD EPYC, Intel Xeon).", "rev-vdW-DF2 force constants of an adsorbate by finite differences in our DFT code, 4 runs (141 atoms): 1,150 to 3,862 s each on 16 vCPUs (AMD EPYC, Intel Xeon)."]}